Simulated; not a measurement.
{"formula": "PrSiP3", "space_group": "Pna2_1", "property": "orbital make-up of the electronic states", "method": {"name": "r²SCAN, with Löwdin's projections of the states", "program": "our DFT code", "known_error": "In our tests on 61 crystals, our DFT code and VASP agreed within 0.05 eV on a centre and 1 point on a share nine times in ten, but another choice of orbitals often changes a share by 10 to 60% of itself, and typically moves a centre by 0.1 eV, or by 0.3 for an early metal's d and 0.7 for a metal's p."}, "notes": ["Our DFT code projects the states on free atoms' orbitals, made orthogonal by Löwdin's method, and our own script averages over energy, so counts and shares are approximate.", "A shell's centre is the mean energy of the middle 80% of its filled states, over all its element's atoms, and its marks are the means around their 10% and 90% points. Its count includes its share of the bonds, so a formally empty shell has one too.", "Energies are from the valence-band top, and states are counted down to −17 eV. A shell may have gaps between its marks, so its centre is a mean and needn't be a level. Weight in a distant band can pull a mark far out, and the centre too.", "The shares of the highest filled and the lowest empty state are means over any states that are degenerate with them. Those within 0.3 eV can differ, since a flatter band nearby can outweigh that state.", "The rest of the states lies in shells that aren't named, such as most elements' outer s, or in no orbital, as between the atoms. Most metals' empty p shells aren't projected on, so their neighbours' counts and shares take in part of that weight.", "The d shell of Pr is wide enough to take in part of the neighbours' states, so its weight in the filled states can be too high.", "The remaining notes are on the crystal's structure and ground state.", "Pr is calculated as trivalent, with its 4f electrons held in the core, so their moment and levels are left out. Its PAW file is pslibrary's, regenerated with an added f projector that was set by agreement with VASP."], "caution": "The crystal's structure or ground state is in some doubt; see the notes after the results.", "values": {"filled_shells": {"Pr 5d": {"electrons_per_atom": 2.0, "centre_eV": -2.7, "lower_mark_eV": null, "upper_mark_eV": -0.8}, "Si 3p": {"electrons_per_atom": 2.4, "centre_eV": null, "lower_mark_eV": null, "upper_mark_eV": -2.2}, "P 3p": {"electrons_per_atom": 3.7, "centre_eV": -3.0, "lower_mark_eV": -7.1, "upper_mark_eV": -1.0}}, "shares_within_0.3_eV_of_the_valence_band_top_percent": {"P 3p": 72, "Pr 5d": 23, "Si 3p": 1, "the rest": 4}, "shares_within_0.3_eV_of_the_conduction_band_bottom_percent": {"P 3p": 54, "Pr 5d": 24, "Si 3p": 2, "the rest": 20}, "shares_of_the_highest_filled_state_percent": {"P 3p": 83, "Pr 5d": 13, "the rest": 3}, "shares_of_the_lowest_empty_state_percent": {"P 3p": 57, "Pr 5d": 21, "Si 3p": 1, "the rest": 20}}, "structure": {"cell": {"a": 5.904, "b": 25.523, "c": 5.738}, "sites": [["Pr", "4a", 0.025, 0.0984, 0], ["Pr", "4a", 0.026, 0.4098, 0.4993], ["Si", "4a", 0.055, 0.7062, 0.4213], ["Si", "4a", 0.1155, 0.2092, 0.4235], ["P", "4a", 0.0187, 0.1281, 0.5025], ["P", "4a", 0.0227, 0.7118, 0.032], ["P", "4a", 0.029, 0.3754, 0.0022], ["P", "4a", 0.0867, 0.2162, 0.0339], ["P", "4a", 0.1836, 0.9977, 0.2979], ["P", "4a", 0.1853, 0.9978, 0.6957]], "relaxed_in": "r²SCAN", "starting_structure": "a calculated one from the Materials Project"}, "ground_state": {"method": "r²SCAN", "program": "our DFT code", "energy_above_hull_meV_per_atom": 0, "magnetic_order_without_4f_moments": "none"}, "notes_on_the_results": {"notes": ["Part of Si 3p lies far down, among the s bands, which pull its lower mark down to −11.4 eV, and can pull its centre too, which comes out at −5.69 eV, so neither is given as a value.", "Part of Pr 5d lies far down, among the s bands, which pull its lower mark down to −8.9 eV, so that isn't given as a value.", "The remaining notes are on the crystal's structure and ground state.", "Learned potentials relaxed some other structures of this formula and put them higher, and DFT didn't calculate them, so one may still be lower.", "In r²SCAN, a gap as narrow as this crystal's is often half the real one, or less."]}, "run_times": {"this_property": ["Our DFT code, r²SCAN single point with density of states (40 atoms, 75 k-points, 300-point k-mesh for the density of states): 6.1 min on 16 vCPUs (AMD EPYC)."]}}